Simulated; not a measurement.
{"material": "amorphous Hf₀.₇Si₀.₃O₂ on 4H-SiC", "family": "amorphous insulators on GaN and silicon carbide", "design": {"channel": "4H-SiC", "host": "Hf", "guest": "Si", "share": 0.3, "nitrogen": 0}, "what": "one cell of amorphous Hf₀.₇Si₀.₃O₂", "formula": "Hf24O68Si10", "method": "Quenched from the melt with the learned potential PET-MAD, which also gave the vibrations, and relaxed with its cell in r²SCAN (our DFT code). The gap with vibrations is from one snapshot, so its difference from the gap at rest is noisy. A gap is at Γ. It passes over one filled level for every 20 anions, and up to as many empty ones that are spread over fewer than ten atoms. The optical permittivity is from r²SCAN in VASP.", "check_against_measurements": {"summary": "Barriers for holes were compared with 18 photoemission values from three groups, mostly of simple oxides on GaN. A change of insulator within one group's values was 0.63 eV off, against 1.03 eV for predicting no change, but among the metal oxides alone it was hardly better than predicting no change. Barriers for electrons failed the same check (1.6 eV off, no better than no change), and oxynitrides, the interface's own dipole and the other properties are unchecked.", "properties": {"barrier for holes": {"bar": "missed, with an error in a change of 0.63 eV, where 0.5 was allowed and predicting no change gives 1.03", "least_change_taken_as_resolved": "0.65 eV"}}, "failed": {"barrier for electrons": "an error in a change of 1.63 eV, against a bar of 0.50 and 1.60 for predicting no change"}}, "known_limit": "Against 12 measured cases on GaN and SiC, ten of this method's conduction edges were within about 0.8 eV, as often high as low. MgO's was about 3 eV too low, and that of an oxide of Al and Ti 1.5 eV too high. So a change in the barrier for electrons between insulators was no better than predicting none.", "caveats": ["By our own rule, a cell is partly crystallised if its cations' strongest Bragg peak is over half a perfect crystal's. Glassy ones have 0.15 to 0.4 of it, and some lie between.", "The hybrid's gaps of these glasses can miss those of real films by about 2 eV either way. Silica's is 9.9 eV against a measured 8.9 (Afanas'ev and Stesmans, 2000), and MgO's barriers on GaN are 2.3 eV for holes and 0.1 for electrons, against a measured 1.2 and 2.8 (Supardan and colleagues, 2019)."], "quench_ps": 13.8, "partly_crystallised": false, "density_g_cm3": 6.826, "optical_permittivity_zz": 3.478, "gap_ev": {"r2scan": 4.997, "hse06": 6.118, "dielectric_dependent_pbe0": 7.244, "dielectric_dependent_pbe0_with_vibrations": 6.957}, "cations": {"Hf": {"anions_around": 6.292, "median_bond_angstrom": 2.109}, "Si": {"anions_around": 4.0, "median_bond_angstrom": 1.63}}, "largest_force_left_ev_angstrom": 0.043, "structure_from_learned_potential": {"lattice_angstrom": [[11.224, 0.0, 0.0], [0.0, 11.224, 0.0], [0.0, 0.0, 11.224]], "sites_fractional": [["O", 0.5688, 0.8815, 0.0771], ["Hf", 0.6053, 0.7959, 0.4791], ["Hf", 0.4551, 0.9655, 0.2153], ["O", 0.6964, 0.4597, 0.2262], ["Hf", 0.5086, 0.5173, 0.6009], ["O", 0.1344, 0.4157, 0.5485], ["O", 0.0866, 0.235, 0.1585], ["Hf", 0.6151, 0.2688, 0.2517], ["O", 0.1199, 0.8497, 0.2216], ["O", 0.2457, 0.7996, 0.6421], ["Hf", 0.1827, 0.9874, 0.3838], ["O", 0.5163, 0.1403, 0.1593], ["O", 0.9063, 0.2203, 0.0286], ["O", 0.597, 0.8869, 0.8247], ["O", 0.387, 0.9868, 0.7752], ["Hf", 0.5551, 0.5396, 0.1462], ["O", 0.4553, 0.8922, 0.5598], ["O", 0.1951, 0.5568, 0.326], ["Hf", 0.2578, 0.7164, 0.2333], ["O", 0.4027, 0.6, 0.2295], ["O", 0.1196, 0.1794, 0.9345], ["Hf", 0.0791, 0.8602, 0.0018], ["O", 0.1821, 0.7075, 0.0546], ["O", 0.0023, 0.9104, 0.4001], ["O", 0.649, 0.6264, 0.5534], ["O", 0.6049, 0.6588, 0.003], ["O", 0.3772, 0.4483, 0.4895], ["O", 0.8612, 0.5357, 0.451], ["O", 0.0466, 0.928, 0.6452], ["O", 0.3611, 0.4848, 0.7081], ["Hf", 0.4083, 0.4177, 0.8814], ["Si", 0.3432, 0.7951, 0.5351], ["Si", 0.6614, 0.7701, 0.081], ["O", 0.8439, 0.0724, 0.4971], ["O", 0.6858, 0.9045, 0.5968], ["O", 0.3092, 0.0372, 0.2829], ["O", 0.5936, 0.372, 0.5499], ["Si", 0.9989, 0.8119, 0.2938], ["O", 0.6676, 0.6933, 0.2082], ["Hf", 0.4473, 0.8915, 0.9269], ["O", 0.481, 0.3868, 0.2295], ["O", 0.2532, 0.019, 0.5343], ["O", 0.3134, 0.5285, 0.9763], ["O", 0.4003, 0.2344, 0.5881], ["O", 0.362, 0.8281, 0.1564], ["Si", 0.8696, 0.3452, 0.7249], ["Hf", 0.2738, 0.3523, 0.6263], ["O", 0.0166, 0.6316, 0.5993], ["O", 0.5609, 0.473, 0.7729], ["Hf", 0.7495, 0.1667, 0.9315], ["Hf", 0.3381, 0.4472, 0.3235], ["O", 0.3648, 0.7423, 0.9049], ["Hf", 0.7879, 0.8434, 0.8408], ["Si", 0.5388, 0.2379, 0.5416], ["O", 0.8854, 0.7904, 0.2133], ["Hf", 0.9001, 0.2236, 0.4371], ["O", 0.1605, 0.172, 0.7025], ["O", 0.1594, 0.6473, 0.8299], ["Si", 0.1221, 0.2569, 0.8147], ["Si", 0.1146, 0.2595, 0.2971], ["O", 0.8274, 0.4847, 0.7287], ["O", 0.7951, 0.26, 0.3016], ["O", 0.1708, 0.9091, 0.865], ["O", 0.2732, 0.8098, 0.4043], ["Si", 0.2549, 0.6533, 0.9355], ["Hf", 0.0707, 0.7558, 0.7202], ["O", 0.0186, 0.3545, 0.3518], ["O", 0.9687, 0.7966, 0.8818], ["Hf", 0.8216, 0.6255, 0.6132], ["O", 0.5774, 0.1141, 0.9261], ["Hf", 0.8405, 0.3765, 0.1314], ["Hf", 0.8813, 0.9106, 0.5397], ["O", 0.0712, 0.1422, 0.3748], ["Hf", 0.8282, 0.6306, 0.293], ["Hf", 0.5465, 0.9903, 0.6833], ["Hf", 0.6888, 0.5329, 0.8808], ["O", 0.5553, 0.8855, 0.3376], ["O", 0.2344, 0.347, 0.8109], ["O", 0.0115, 0.6833, 0.3557], ["O", 0.4368, 0.6836, 0.5206], ["Hf", 0.2107, 0.9972, 0.7026], ["O", 0.6968, 0.2609, 0.0867], ["O", 0.2493, 0.2969, 0.3138], ["Si", 0.035, 0.1569, 0.0483], ["O", 0.8789, 0.7896, 0.6789], ["O", 0.0265, 0.016, 0.0682], ["O", 0.8105, 0.4656, 0.9875], ["O", 0.6028, 0.1452, 0.6328], ["Hf", 0.0466, 0.5233, 0.442], ["O", 0.5513, 0.4501, 0.9939], ["O", 0.9225, 0.5184, 0.2027], ["O", 0.7938, 0.7706, 0.4479], ["O", 0.767, 0.2798, 0.8024], ["O", 0.5572, 0.1968, 0.4036], ["O", 0.402, 0.263, 0.9697], ["O", 0.881, 0.3066, 0.5875], ["Si", 0.4697, 0.1482, 0.0174], ["O", 0.7785, 0.8095, 0.0127], ["O", 0.997, 0.3235, 0.7915], ["O", 0.7273, 0.6763, 0.7853], ["O", 0.3854, 0.0285, 0.027], ["O", 0.8092, 0.0199, 0.856]]}, "structure_after_r2scan": {"lattice_angstrom": [[10.938, 0.084, -0.36], [0.084, 11.584, 0.123], [-0.36, 0.123, 10.866]], "sites_fractional": [["O", 0.5406, 0.8647, 0.0769], ["Hf", 0.6005, 0.8051, 0.4895], ["Hf", 0.4375, 0.9674, 0.2073], ["O", 0.6754, 0.4618, 0.2305], ["Hf", 0.5003, 0.5252, 0.5809], ["O", 0.0859, 0.3775, 0.4989], ["O", 0.1551, 0.2167, 0.127], ["Hf", 0.6096, 0.2716, 0.2469], ["O", 0.0908, 0.8381, 0.2285], ["O", 0.2506, 0.8184, 0.6603], ["Hf", 0.1726, 0.9783, 0.3718], ["O", 0.5211, 0.1358, 0.1525], ["O", 0.9284, 0.2169, 0.0335], ["O", 0.5934, 0.8808, 0.8341], ["O", 0.3905, 0.0081, 0.7674], ["Hf", 0.5343, 0.5397, 0.1263], ["O", 0.4604, 0.9059, 0.5714], ["O", 0.1776, 0.524, 0.2551], ["Hf", 0.2459, 0.7028, 0.2544], ["O", 0.3984, 0.6029, 0.2394], ["O", 0.1188, 0.1605, 0.8961], ["Hf", 0.1272, 0.8675, 0.0337], ["O", 0.1885, 0.6855, 0.0709], ["O", 0.0004, 0.8854, 0.4246], ["O", 0.6396, 0.6165, 0.4855], ["O", 0.6174, 0.6522, 0.9985], ["O", 0.3447, 0.4743, 0.4688], ["O", 0.886, 0.5508, 0.4722], ["O", 0.0455, 0.9482, 0.6728], ["O", 0.3537, 0.477, 0.6881], ["Hf", 0.4138, 0.4161, 0.8639], ["Si", 0.3459, 0.8128, 0.5542], ["Si", 0.6475, 0.7646, 0.0865], ["O", 0.8783, 0.0859, 0.4989], ["O", 0.6909, 0.9304, 0.5975], ["O", 0.3016, 0.0439, 0.283], ["O", 0.5735, 0.3784, 0.5278], ["Si", 0.997, 0.7807, 0.3262], ["O", 0.6331, 0.6894, 0.2149], ["Hf", 0.4241, 0.8867, 0.9142], ["O", 0.4657, 0.3808, 0.1982], ["O", 0.2381, 0.0174, 0.5315], ["O", 0.3394, 0.5164, 0.9914], ["O", 0.3856, 0.2472, 0.5708], ["O", 0.3084, 0.849, 0.1544], ["Si", 0.8544, 0.3526, 0.7203], ["Hf", 0.2545, 0.3568, 0.5944], ["O", 0.0226, 0.6528, 0.6431], ["O", 0.5619, 0.492, 0.7571], ["Hf", 0.7597, 0.1677, 0.9337], ["Hf", 0.3299, 0.4365, 0.2956], ["O", 0.3807, 0.7242, 0.9318], ["Hf", 0.7974, 0.8459, 0.8672], ["Si", 0.5287, 0.2451, 0.533], ["O", 0.8694, 0.7357, 0.2746], ["Hf", 0.9251, 0.2359, 0.4446], ["O", 0.1472, 0.1914, 0.6669], ["O", 0.1718, 0.6417, 0.8415], ["Si", 0.1177, 0.262, 0.7909], ["Si", 0.1315, 0.2385, 0.2695], ["O", 0.8165, 0.4884, 0.7261], ["O", 0.7928, 0.2729, 0.3172], ["O", 0.2142, 0.9021, 0.8797], ["O", 0.2808, 0.8176, 0.4121], ["Si", 0.2679, 0.6399, 0.9566], ["Hf", 0.0845, 0.7752, 0.7525], ["O", 0.0163, 0.3321, 0.2694], ["O", 0.9922, 0.8122, 0.9199], ["Hf", 0.8465, 0.6451, 0.6302], ["O", 0.5861, 0.1092, 0.9167], ["Hf", 0.8515, 0.3659, 0.1459], ["Hf", 0.8811, 0.9264, 0.5602], ["O", 0.072, 0.1339, 0.3482], ["Hf", 0.7642, 0.6043, 0.334], ["Hf", 0.5608, 0.0061, 0.6992], ["Hf", 0.7014, 0.5333, 0.8793], ["O", 0.5471, 0.8859, 0.3379], ["O", 0.2304, 0.3493, 0.7932], ["O", 0.0894, 0.674, 0.3757], ["O", 0.4419, 0.7016, 0.5538], ["Hf", 0.208, 0.0199, 0.704], ["O", 0.7093, 0.2562, 0.0899], ["O", 0.2517, 0.2893, 0.3363], ["Si", 0.0615, 0.1518, 0.031], ["O", 0.8886, 0.8113, 0.7078], ["O", 0.0553, 0.019, 0.0696], ["O", 0.828, 0.4619, 0.9983], ["O", 0.5967, 0.162, 0.6378], ["Hf", 0.0341, 0.5027, 0.3723], ["O", 0.5671, 0.4444, 0.9791], ["O", 0.8964, 0.5124, 0.2446], ["O", 0.7902, 0.7723, 0.4899], ["O", 0.7605, 0.2872, 0.8071], ["O", 0.5461, 0.1982, 0.3953], ["O", 0.4126, 0.2588, 0.945], ["O", 0.8543, 0.309, 0.5828], ["Si", 0.4746, 0.1429, 0.0029], ["O", 0.7724, 0.8174, 0.045], ["O", 0.9911, 0.332, 0.7865], ["O", 0.7447, 0.6831, 0.7939], ["O", 0.3849, 0.0308, 0.0153], ["O", 0.806, 0.0201, 0.8575]]}, "run_times": ["r²SCAN and HSE06 on the channel's crystal in our DFT code (8 atoms): 8 s on 16 vCPUs (Intel Xeon).", "melt, quench and vibrations of the glass with PET-MAD, 6 runs (102 atoms): 1,969 to 2,621 s each on 4 vCPUs (AMD EPYC).", "r²SCAN relaxation of the glass in our DFT code, 6 runs (102 atoms): 174 to 953 s each on 16 vCPUs (AMD EPYC, Intel Xeon).", "levels of the glass in our DFT code, once with HSE06 and twice with dielectric-dependent PBE0, 6 runs (102 atoms): 341 to 704 s each on 16 vCPUs (AMD EPYC, Intel Xeon).", "melt and quench of the insulator on the channel with PET-MAD, 10 runs (279 atoms): 894 to 1,581 s each on 16 vCPUs (AMD EPYC, Intel Xeon).", "r²SCAN relaxation of the stack in our DFT code, 10 runs (375 atoms): 176 to 565 s each on 16 vCPUs (AMD EPYC, Intel Xeon)."]}